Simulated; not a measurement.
{"material": "CuGa₂ on GaN(000-1)", "family": "contacts to nitride semiconductors", "design": {"semiconductor": "GaN", "face": "(000-1)", "contact": "CuGa2"}, "name": "CuGa₂ on GaN(000-1)", "semiconductor": "GaN", "semiconductor_face": "(000-1)", "contact": "CuGa2", "contact_structure": "relaxed from COD 1524302", "contact_space_group": "P4/mmm", "spin": "none, so any magnetic order is left out", "terminating_element": null, "segregated_element": null, "method": "Periodic cells of alternating semiconductor and contact, each with two interfaces and its own orientation of the contact, which takes the strain. The learned potential PET-MAD chose each cell's endings and arrangement. Our DFT code then relaxed all but the semiconductor's middle in r²SCAN (PAW, 480 eV). A barrier joins r²SCAN's Fermi level to the bulk's HSE06 band edges through the electrostatic potential in that middle, with spin–orbit coupling in the valence edge. It is the named face's, and the interface energy is the mean of that face's and the opposite one's. The interface energy is against the bulk semiconductor and the strained contact, whose strain energy is the learned potential's, at the chemical potentials given, which are in the middle of any range that is left free, and against the pure element for any added atoms. That with no reservoir has each cell at the potentials that favour it least, of those that the two crystals allow. A relaxation has settled once its forces are under 0.12 eV/Å and the next step promises under 0.03 eV, or once they are under 0.35 eV/Å and two steps have gained under 0.03 eV.", "check_against_measurements": {"summary": "This method failed its comparison with measurements on such contacts. Against published electron barriers of 13 contacts on GaN and AlN, it was 1.16 eV off (root mean square), though studies of n-type and p-type layers differ by more than that among themselves. Within one study, the difference between two contacts was 1.00 eV off, which is worse than the 0.42 eV of predicting none. AlGaN₂, BN, most compounds and interface energies are unchecked. That comparison came before the search was made to favour stoichiometric faces, and a rerun of most of its cases was still worse than predicting none. The calculated gaps of GaN and AlN are 3.15 and 5.61 eV, against a measured 3.43 (Liu et al., MRS Proceedings) and 6.02 (Physical Review B 82, 075208, 2010). So these values are this method's, and aren't known to be a real contact's.", "properties": {}}, "notes": ["on this polar face the barrier is rough, as the potential's slope in the semiconductor's middle is followed in a straight line to the face", "every interface is clean and at 0 K; the search lets the outer 3 to 4 Å of each crystal mix, which for a reactive metal can take up most or all of the contact, as that may be only 11 Å thick", "the search is short and can miss the lowest arrangement, and the barriers have no image lowering or band bending", "the k-mesh is shifted to leave out the zone's centre, so states at a band's very edge aren't sampled; a negative barrier means that the Fermi level lies in the band, and its size is rough", "VASP supplied the band edges' small steps from the k-mesh to the true extrema, and the spin–orbit shift", "in choosing the cells, any more or less N than a stoichiometric face has was priced at whichever end of the semiconductor's range of chemical potentials favours it least", "the search could add or remove outer atoms, so the element that meets the contact needn't be the one that usually ends this face"], "caution": "Some of these results are doubtful; see the notes after them.", "electron_barrier_eV": 0.32, "hole_barrier_eV": 2.83, "hse06_band_gap_eV": 3.15, "interface_energy_J_per_m2": 0.91, "interface_energy_with_no_reservoir_J_per_m2": 0.93, "values_are": "means over the cells", "cells_without_a_result": 0, "barrier_standard_error_eV": 0.21, "barrier_standard_error_is": "from these cells' scatter", "chemical_potentials_against_the_elements_eV": {"Ga": -0.06, "N": -1.25, "Cu": -0.12}, "cells": [{"contact_face": "(001)", "contact_strains_percent": [-0.9, -1.9], "area_angstrom2": 61.6, "formula": "Cu24Ga110N63", "electron_barrier_eV": 0.16, "hole_barrier_eV": 2.99, "interface_energy_J_per_m2": 0.88, "rough_electron_barrier_at_the_opposite_face_eV": 1.41, "k_mesh": [6, 2, 1], "largest_force_eV_per_angstrom": 0.101, "relaxation_settled": true, "thickest_mixed_layer_angstrom": 0.0, "contact_atoms": 71, "contact_atoms_over_3.6_angstrom_from_the_semiconductors": 56, "structure_from_the_learned_potential": {"lattice_angstrom": [[4.783, 2.761, 0.0], [-7.971, 8.284, 0.0], [-0.622, 4.436, 40.815]], "species": ["Cu", "Cu", "Cu", "Cu", "Cu", "Cu", "Cu", "Cu", "Ga", "Ga", "Ga", "Ga", "Ga", "Ga", "Ga", "Ga", "Ga", "Ga", "Ga", "Ga", "Ga", "Ga", "Ga", "N", "N", "N", "N", "N", "N", "N", "Ga", "Ga", "Ga", "Ga", "Ga", "Ga", "Ga", "N", "N", "N", "N", "N", "N", "N", "Ga", "Ga", "Ga", "Ga", "Ga", "Ga", "Ga", "N", "N", "N", "N", "N", "N", "N", "Ga", "Ga", "Ga", "Ga", "Ga", "Ga", "Ga", "N", "N", "N", "N", "N", "N", "N", "Ga", "Ga", "Ga", "Ga", "Ga", "Ga", "Ga", "N", "N", "N", "N", "N", "N", "N", "Ga", "Ga", "Ga", "Ga", "Ga", "Ga", "Ga", "N", "N", "N", "N", "N", "N", "N", "Ga", "Ga", "Ga", "Ga", "Ga", "Ga", "Ga", "N", "N", "N", "N", "N", "N", "N", "Ga", "Ga", "Ga", "Ga", "Ga", "Ga", "Ga", "N", "N", "N", "N", "N", "N", "N", "Ga", "Ga", "Ga", "Ga", "Ga", "Ga", "Ga", "N", "N", "N", "N", "N", "N", "N", "Ga", "Ga", "Ga", "Ga", "Ga", "Ga", "Ga", "Cu", "Cu", "Cu", "Cu", "Cu", "Cu", "Cu", "Cu", "Ga", "Ga", "Ga", "Ga", "Ga", "Ga", "Ga", "Ga", "Ga", "Ga", "Ga", "Ga", "Ga", "Ga", "Ga", "Ga", "Cu", "Cu", "Cu", "Cu", "Cu", "Cu", "Cu", "Cu", "Ga", "Ga", "Ga", "Ga", "Ga", "Ga", "Ga", "Ga", "Ga", "Ga", "Ga", "Ga", "Ga", "Ga", "Ga", "Ga"], "cartesian_positions_angstrom": [[-5.017, 6.331, -14.938], [-6.424, 8.746, -14.903], [-2.687, 7.678, -14.921], [-3.63, 3.908, -14.898], [-4.07, 10.097, -14.893], [-1.283, 5.272, -14.892], [2.526, 4.24, -14.869], [0.13, 2.868, -14.871], [-2.112, 9.568, -13.217], [-4.551, 8.222, -13.213], [-3.145, 5.792, -13.21], [-0.766, 7.238, -13.218], [2.014, 2.391, -13.194], [-1.723, 3.348, -13.187], [-0.304, 0.904, -13.184], [0.608, 4.844, -13.187], [-1.574, 8.289, -10.744], [0.005, 0.025, -10.725], [0.028, 5.505, -10.721], [-1.594, 2.784, -10.707], [1.617, 2.744, -10.706], [-3.183, 5.53, -10.708], [-4.769, 8.278, -10.708], [-3.178, 9.216, -10.065], [-1.574, 6.437, -10.064], [3.185, 3.701, -10.048], [-4.78, 6.441, -10.055], [0.019, 3.661, -10.047], [-6.364, 9.187, -10.048], [-3.193, 3.695, -10.046], [-3.186, 9.204, -8.099], [-1.59, 6.439, -8.098], [3.186, 3.684, -8.087], [0.003, 3.673, -8.086], [-4.784, 6.439, -8.092], [-6.375, 9.196, -8.088], [-3.192, 3.682, -8.086], [-1.596, 8.279, -7.469], [4.78, 2.758, -7.465], [-0.001, 5.516, -7.465], [-3.188, 5.523, -7.466], [-4.779, 8.279, -7.466], [-1.597, 2.762, -7.462], [1.597, 2.753, -7.462], [-4.78, 8.282, -5.505], [-3.187, 5.523, -5.505], [-1.594, 8.283, -5.506], [-1.594, 2.762, -5.502], [0.0, 5.521, -5.504], [0.0, -0.001, -5.504], [1.596, 2.759, -5.502], [-6.376, 9.201, -4.875], [-4.783, 6.441, -4.876], [-3.188, 9.203, -4.875], [-3.189, 3.682, -4.875], [-1.594, 6.442, -4.875], [3.189, 3.681, -4.874], [0.001, 3.68, -4.874], [-6.377, 9.204, -2.917], [-4.783, 6.443, -2.917], [-3.188, 9.204, -2.917], [-3.188, 3.682, -2.917], [-1.594, 6.443, -2.917], [3.188, 3.682, -2.917], [0.0, 3.682, -2.917], [-4.783, 8.284, -2.277], [-3.188, 5.522, -2.277], [-1.594, 8.284, -2.277], [-1.594, 2.761, -2.277], [0.0, 5.522, -2.277], [0.0, 0.0, -2.277], [1.594, 2.761, -2.277], [-4.783, 8.284, -0.32], [-3.188, 5.522, -0.32], [-1.594, 8.284, -0.32], [-1.594, 2.761, -0.32], [0.0, 5.522, -0.32], [0.0, 0.0, -0.32], [1.594, 2.761, -0.32], [-6.377, 9.204, 0.32], [-4.783, 6.443, 0.32], [-3.188, 9.204, 0.32], [-3.188, 3.682, 0.32], [-1.594, 6.443, 0.32], [3.188, 3.682, 0.32], [0.0, 3.682, 0.32], [-6.377, 9.204, 2.277], [-4.783, 6.443, 2.277], [-3.188, 9.204, 2.277], [-3.188, 3.682, 2.277], [-1.594, 6.443, 2.277], [3.188, 3.682, 2.277], [0.0, 3.682, 2.277], [-4.783, 8.284, 2.917], [-3.188, 5.522, 2.917], [-1.594, 8.284, 2.917], [-1.594, 2.761, 2.917], [0.0, 5.522, 2.917], [0.0, 0.0, 2.917], [1.594, 2.761, 2.917], [-4.781, 8.289, 4.86], [-3.186, 5.525, 4.86], [-1.595, 8.286, 4.861], [-1.593, 2.764, 4.861], [0.0, 5.524, 4.861], [-0.001, 0.004, 4.861], [1.595, 2.765, 4.861], [-6.378, 9.207, 5.511], [-4.783, 6.445, 5.504], [-3.188, 9.209, 5.517], [-3.189, 3.683, 5.511], [-1.592, 6.444, 5.517], [3.188, 3.685, 5.516], [0.001, 3.683, 5.516], [-4.784, 6.446, 7.435], [-6.379, 9.207, 7.446], [-3.19, 3.685, 7.446], [0.004, 3.68, 7.454], [3.185, 3.692, 7.455], [-1.589, 6.442, 7.456], [-3.189, 9.215, 7.457], [-4.785, 8.282, 8.096], [-3.195, 5.527, 8.097], [-1.592, 8.288, 8.106], [1.599, 2.757, 8.114], [-1.599, 2.774, 8.114], [0.007, 5.516, 8.117], [-0.005, 0.015, 8.118], [-4.79, 8.274, 10.023], [-3.205, 5.532, 10.024], [-1.583, 8.294, 10.037], [1.615, 2.743, 10.049], [-1.604, 2.799, 10.05], [0.03, 5.495, 10.055], [-0.014, 0.048, 10.055], [-3.201, 9.223, 10.647], [-1.587, 6.428, 10.65], [3.161, 3.73, 10.718], [0.023, 3.643, 10.72], [-4.783, 6.45, 10.722], [-6.36, 9.181, 10.724], [-3.205, 3.719, 10.724], [-3.251, 9.3, 12.546], [-1.542, 6.338, 12.55], [2.991, 3.982, 12.654], [0.152, 3.377, 12.658], [-3.304, 3.875, 12.676], [-6.28, 9.031, 12.678], [-4.785, 6.458, 12.681], [0.94, 4.912, 14.329], [-0.077, 1.157, 14.332], [-6.609, 7.044, 14.323], [-0.415, 7.359, 14.324], [2.25, 2.467, 14.346], [-1.54, 3.513, 14.348], [-2.972, 5.888, 14.337], [-4.38, 8.326, 14.335], [-2.398, 7.846, 15.901], [-3.782, 10.245, 15.942], [2.805, 4.356, 15.998], [-3.381, 4.013, 16.021], [-4.792, 6.46, 16.015], [-6.205, 8.906, 16.02], [0.372, 3.05, 15.998], [-1.011, 5.448, 15.944], [-2.385, 7.826, 18.414], [-3.778, 10.239, 18.44], [2.798, 4.371, 18.473], [-3.381, 4.029, 18.484], [-4.777, 6.446, 18.478], [-6.174, 8.867, 18.481], [0.398, 3.004, 18.471], [-0.995, 5.416, 18.441], [-6.675, 6.96, 20.11], [-0.095, 1.098, 20.117], [-1.491, 3.525, 20.121], [-2.882, 5.941, 20.114], [-4.273, 8.346, 20.111], [2.295, 2.478, 20.117], [0.891, 4.901, 20.12], [-0.505, 7.313, 20.113], [-2.387, 7.83, 21.777], [-3.781, 10.244, 21.76], [2.79, 4.384, 21.761], [-3.391, 4.044, 21.776], [-4.782, 6.454, 21.782], [-6.174, 8.864, 21.78], [0.4, 2.999, 21.783], [-0.996, 5.418, 21.786], [-2.367, 7.788, 24.274], [-3.765, 10.213, 24.245], [2.793, 4.376, 24.245], [-3.392, 4.041, 24.274], [-4.78, 6.445, 24.289], [-6.168, 8.848, 24.282], [0.407, 2.98, 24.284], [-0.981, 5.385, 24.29]]}, "structure_relaxed_in_r2scan": {"lattice_angstrom": [[4.783, 2.761, 0.0], [-7.971, 8.284, 0.0], [-0.601, 4.468, 40.834]], "species": ["Cu", "Cu", "Cu", "Cu", "Cu", "Cu", "Cu", "Cu", "Ga", "Ga", "Ga", "Ga", "Ga", "Ga", "Ga", "Ga", "Ga", "Ga", "Ga", "Ga", "Ga", "Ga", "Ga", "N", "N", "N", "N", "N", "N", "N", "Ga", "Ga", "Ga", "Ga", "Ga", "Ga", "Ga", "N", "N", "N", "N", "N", "N", "N", "Ga", "Ga", "Ga", "Ga", "Ga", "Ga", "Ga", "N", "N", "N", "N", "N", "N", "N", "Ga", "Ga", "Ga", "Ga", "Ga", "Ga", "Ga", "N", "N", "N", "N", "N", "N", "N", "Ga", "Ga", "Ga", "Ga", "Ga", "Ga", "Ga", "N", "N", "N", "N", "N", "N", "N", "Ga", "Ga", "Ga", "Ga", "Ga", "Ga", "Ga", "N", "N", "N", "N", "N", "N", "N", "Ga", "Ga", "Ga", "Ga", "Ga", "Ga", "Ga", "N", "N", "N", "N", "N", "N", "N", "Ga", "Ga", "Ga", "Ga", "Ga", "Ga", "Ga", "N", "N", "N", "N", "N", "N", "N", "Ga", "Ga", "Ga", "Ga", "Ga", "Ga", "Ga", "N", "N", "N", "N", "N", "N", "N", "Ga", "Ga", "Ga", "Ga", "Ga", "Ga", "Ga", "Cu", "Cu", "Cu", "Cu", "Cu", "Cu", "Cu", "Cu", "Ga", "Ga", "Ga", "Ga", "Ga", "Ga", "Ga", "Ga", "Ga", "Ga", "Ga", "Ga", "Ga", "Ga", "Ga", "Ga", "Cu", "Cu", "Cu", "Cu", "Cu", "Cu", "Cu", "Cu", "Ga", "Ga", "Ga", "Ga", "Ga", "Ga", "Ga", "Ga", "Ga", "Ga", "Ga", "Ga", "Ga", "Ga", "Ga", "Ga"], "cartesian_positions_angstrom": [[-5.035, 6.315, -14.982], [-6.451, 8.744, -14.959], [-2.729, 7.651, -14.98], [-3.646, 3.876, -14.955], [-4.111, 10.072, -14.95], [-1.32, 5.24, -14.954], [2.502, 4.21, -14.929], [0.1, 2.853, -14.933], [-2.144, 9.53, -13.242], [-4.599, 8.207, -13.233], [-3.175, 5.745, -13.234], [-0.816, 7.221, -13.237], [1.954, 2.393, -13.203], [-1.749, 3.282, -13.203], [-0.331, 0.843, -13.193], [0.546, 4.846, -13.194], [-1.56, 8.301, -10.734], [0.009, 0.05, -10.721], [0.048, 5.504, -10.72], [-1.589, 2.802, -10.715], [1.63, 2.746, -10.714], [-3.178, 5.541, -10.729], [-4.762, 8.283, -10.73], [-3.171, 9.23, -10.072], [-1.563, 6.444, -10.069], [3.19, 3.717, -10.039], [-4.766, 6.453, -10.043], [0.031, 3.666, -10.037], [-6.35, 9.195, -10.036], [-3.184, 3.71, -10.036], [-3.18, 9.214, -8.109], [-1.582, 6.445, -8.108], [3.191, 3.695, -8.091], [0.012, 3.678, -8.09], [-4.774, 6.448, -8.097], [-6.365, 9.203, -8.091], [-3.185, 3.694, -8.091], [-1.589, 8.287, -7.465], [4.787, 2.767, -7.458], [0.007, 5.524, -7.457], [-3.179, 5.533, -7.456], [-4.769, 8.288, -7.456], [-1.59, 2.772, -7.45], [1.605, 2.76, -7.449], [-4.776, 8.286, -5.508], [-3.184, 5.527, -5.507], [-1.591, 8.286, -5.512], [-1.591, 2.765, -5.503], [0.003, 5.525, -5.507], [0.003, 0.002, -5.508], [1.599, 2.762, -5.503], [-6.373, 9.204, -4.865], [-4.78, 6.444, -4.866], [-3.184, 9.206, -4.865], [-3.186, 3.686, -4.864], [-1.59, 6.446, -4.865], [3.193, 3.684, -4.864], [0.004, 3.684, -4.864], [-6.377, 9.204, -2.917], [-4.783, 6.443, -2.917], [-3.188, 9.204, -2.917], [-3.188, 3.682, -2.917], [-1.594, 6.443, -2.917], [3.188, 3.682, -2.917], [0.0, 3.682, -2.917], [-4.783, 8.284, -2.277], [-3.188, 5.522, -2.277], [-1.594, 8.284, -2.277], [-1.594, 2.761, -2.277], [0.0, 5.522, -2.277], [0.0, 0.0, -2.277], [1.594, 2.761, -2.277], [-4.783, 8.284, -0.32], [-3.188, 5.522, -0.32], [-1.594, 8.284, -0.32], [-1.594, 2.761, -0.32], [0.0, 5.522, -0.32], [0.0, 0.0, -0.32], [1.594, 2.761, -0.32], [-6.377, 9.204, 0.32], [-4.783, 6.443, 0.32], [-3.188, 9.204, 0.32], [-3.188, 3.682, 0.32], [-1.594, 6.443, 0.32], [3.188, 3.682, 0.32], [0.0, 3.682, 0.32], [-6.377, 9.204, 2.277], [-4.783, 6.443, 2.277], [-3.188, 9.204, 2.277], [-3.188, 3.682, 2.277], [-1.594, 6.443, 2.277], [3.188, 3.682, 2.277], [0.0, 3.682, 2.277], [-4.783, 8.284, 2.917], [-3.188, 5.522, 2.917], [-1.594, 8.284, 2.917], [-1.594, 2.761, 2.917], [0.0, 5.522, 2.917], [0.0, 0.0, 2.917], [1.594, 2.761, 2.917], [-4.781, 8.286, 4.863], [-3.186, 5.524, 4.862], [-1.595, 8.284, 4.863], [-1.593, 2.762, 4.863], [0.0, 5.522, 4.863], [-0.0, 0.001, 4.863], [1.595, 2.763, 4.863], [-6.377, 9.205, 5.509], [-4.783, 6.444, 5.504], [-3.187, 9.207, 5.517], [-3.188, 3.682, 5.509], [-1.592, 6.443, 5.517], [3.188, 3.684, 5.514], [0.002, 3.681, 5.514], [-4.784, 6.443, 7.442], [-6.376, 9.204, 7.451], [-3.189, 3.684, 7.451], [0.006, 3.678, 7.458], [3.187, 3.69, 7.459], [-1.588, 6.441, 7.464], [-3.188, 9.211, 7.465], [-4.783, 8.279, 8.094], [-3.194, 5.526, 8.094], [-1.59, 8.286, 8.108], [1.603, 2.754, 8.107], [-1.597, 2.774, 8.107], [0.009, 5.514, 8.112], [-0.003, 0.014, 8.112], [-4.786, 8.27, 10.033], [-3.204, 5.53, 10.034], [-1.579, 8.293, 10.054], [1.619, 2.742, 10.053], [-1.6, 2.796, 10.054], [0.034, 5.495, 10.061], [-0.007, 0.046, 10.061], [-3.198, 9.224, 10.642], [-1.583, 6.425, 10.644], [3.167, 3.729, 10.705], [0.028, 3.642, 10.706], [-4.778, 6.448, 10.724], [-6.354, 9.182, 10.716], [-3.2, 3.716, 10.716], [-3.262, 9.321, 12.551], [-1.528, 6.322, 12.555], [3.008, 3.98, 12.656], [0.164, 3.382, 12.66], [-3.294, 3.853, 12.689], [-6.273, 9.045, 12.689], [-4.782, 6.451, 12.705], [0.918, 4.906, 14.338], [-0.08, 1.131, 14.332], [-6.62, 7.021, 14.33], [-0.433, 7.347, 14.334], [2.243, 2.48, 14.343], [-1.526, 3.498, 14.339], [-2.96, 5.887, 14.338], [-4.371, 8.327, 14.337], [-2.4, 7.836, 15.915], [-3.785, 10.242, 15.944], [2.797, 4.36, 15.988], [-3.386, 4.016, 16.003], [-4.793, 6.456, 16.0], [-6.202, 8.891, 16.003], [0.371, 3.027, 15.994], [-1.013, 5.432, 15.951], [-2.389, 7.826, 18.416], [-3.782, 10.233, 18.429], [2.794, 4.377, 18.458], [-3.386, 4.039, 18.467], [-4.786, 6.451, 18.464], [-6.183, 8.865, 18.466], [0.395, 3.004, 18.461], [-0.997, 5.423, 18.435], [-6.682, 6.957, 20.097], [-0.103, 1.09, 20.095], [-1.499, 3.524, 20.1], [-2.885, 5.942, 20.104], [-4.273, 8.349, 20.098], [2.3, 2.48, 20.094], [0.891, 4.904, 20.097], [-0.509, 7.314, 20.1], [-2.385, 7.822, 21.765], [-3.783, 10.243, 21.75], [2.788, 4.382, 21.745], [-3.396, 4.046, 21.759], [-4.791, 6.463, 21.764], [-6.181, 8.87, 21.758], [0.401, 2.995, 21.756], [-0.99, 5.405, 21.767], [-2.376, 7.791, 24.239], [-3.778, 10.221, 24.218], [2.78, 4.388, 24.214], [-3.403, 4.061, 24.235], [-4.79, 6.466, 24.253], [-6.178, 8.867, 24.254], [0.399, 2.992, 24.254], [-0.987, 5.388, 24.254]]}}, {"contact_face": "(001)", "contact_strains_percent": [1.7, -6.4], "area_angstrom2": 52.8, "formula": "Cu21Ga95N54", "electron_barrier_eV": 0.15, "hole_barrier_eV": 3.01, "interface_energy_J_per_m2": 0.87, "rough_electron_barrier_at_the_opposite_face_eV": 1.28, "k_mesh": [4, 4, 1], "largest_force_eV_per_angstrom": 0.089, "relaxation_settled": true, "thickest_mixed_layer_angstrom": 0.0, "contact_atoms": 62, "contact_atoms_over_3.6_angstrom_from_the_semiconductors": 49, "structure_from_the_learned_potential": {"lattice_angstrom": [[-3.188, 5.523, 0.0], [-6.377, -5.523, 0.0], [-2.774, -1.505, 41.022]], "species": ["Cu", "Cu", "Cu", "Cu", "Cu", "Cu", "Cu", "Ga", "Ga", "Ga", "Ga", "Ga", "Ga", "Ga", "Ga", "Ga", "Ga", "Ga", "Ga", "Ga", "N", "N", "N", "N", "N", "N", "Ga", "Ga", "Ga", "Ga", "Ga", "Ga", "N", "N", "N", "N", "N", "N", "Ga", "Ga", "Ga", "Ga", "Ga", "Ga", "N", "N", "N", "N", "N", "N", "Ga", "Ga", "Ga", "Ga", "Ga", "Ga", "N", "N", "N", "N", "N", "N", "Ga", "Ga", "Ga", "Ga", "Ga", "Ga", "N", "N", "N", "N", "N", "N", "Ga", "Ga", "Ga", "Ga", "Ga", "Ga", "N", "N", "N", "N", "N", "N", "Ga", "Ga", "Ga", "Ga", "Ga", "Ga", "N", "N", "N", "N", "N", "N", "Ga", "Ga", "Ga", "Ga", "Ga", "Ga", "N", "N", "N", "N", "N", "N", "Ga", "Ga", "Ga", "Ga", "Ga", "Ga", "N", "N", "N", "N", "N", "N", "Ga", "Ga", "Ga", "Ga", "Ga", "Ga", "Cu", "Cu", "Cu", "Cu", "Cu", "Cu", "Cu", "Ga", "Ga", "Ga", "Ga", "Ga", "Ga", "Ga", "Ga", "Ga", "Ga", "Ga", "Ga", "Ga", "Ga", "Cu", "Cu", "Cu", "Cu", "Cu", "Cu", "Cu", "Ga", "Ga", "Ga", "Ga", "Ga", "Ga", "Ga", "Ga", "Ga", "Ga", "Ga", "Ga", "Ga", "Ga"], "cartesian_positions_angstrom": [[-1.317, 0.911, -14.959], [-6.31, -2.245, -14.952], [-8.533, -0.696, -14.936], [-2.669, -1.468, -14.916], [-4.926, 0.115, -14.922], [-3.539, 2.477, -14.93], [-7.183, 1.675, -14.91], [-5.881, -4.244, -13.211], [-4.011, 4.517, -13.207], [-1.736, 2.869, -13.209], [-3.134, 0.479, -13.201], [-6.733, -0.249, -13.196], [-4.53, -1.913, -13.192], [-5.355, 2.162, -13.185], [-0.017, 0.009, -10.717], [-4.787, -2.735, -10.705], [-4.805, 2.749, -10.7], [-3.188, 0.017, -10.695], [-6.394, -0.013, -10.687], [-1.603, 2.764, -10.687], [-7.98, 0.936, -10.054], [-3.206, 3.679, -10.049], [-3.184, -1.822, -10.043], [-4.796, 0.904, -10.038], [-6.385, -1.852, -10.036], [-1.594, 0.926, -10.042], [-7.971, 0.922, -8.072], [-3.19, 3.682, -8.069], [-6.378, -1.846, -8.061], [-1.587, 0.92, -8.065], [-3.184, -1.841, -8.064], [-4.787, 0.914, -8.06], [-4.782, 2.758, -7.458], [-3.185, -0.0, -7.458], [-4.781, -2.762, -7.455], [-9.561, -0.002, -7.455], [-1.597, 2.76, -7.452], [-6.383, -0.004, -7.451], [-6.376, -0.002, -5.489], [-4.782, 2.76, -5.491], [-4.78, -2.762, -5.49], [-3.187, -0.002, -5.49], [-7.97, -2.763, -5.489], [0.001, -0.001, -5.49], [-7.971, 0.92, -4.872], [-3.188, -1.842, -4.87], [-6.376, -1.842, -4.871], [-4.782, 0.919, -4.871], [-3.189, 3.68, -4.871], [-1.593, 0.919, -4.871], [-7.971, 0.92, -2.917], [-3.188, -1.841, -2.917], [-6.377, -1.841, -2.917], [-4.783, 0.92, -2.917], [-3.188, 3.682, -2.917], [-1.594, 0.92, -2.917], [-6.377, 0.0, -2.277], [-4.783, 2.761, -2.277], [-4.783, -2.761, -2.277], [-3.188, 0.0, -2.277], [-7.971, -2.761, -2.277], [0.0, 0.0, -2.277], [-6.377, 0.0, -0.32], [-4.783, 2.761, -0.32], [-4.783, -2.761, -0.32], [-3.188, 0.0, -0.32], [-7.971, -2.761, -0.32], [0.0, 0.0, -0.32], [-7.971, 0.92, 0.32], [-3.188, -1.841, 0.32], [-6.377, -1.841, 0.32], [-4.783, 0.92, 0.32], [-3.188, 3.682, 0.32], [-1.594, 0.92, 0.32], [-7.971, 0.92, 2.277], [-3.188, -1.841, 2.277], [-6.377, -1.841, 2.277], [-4.783, 0.92, 2.277], [-3.188, 3.682, 2.277], [-1.594, 0.92, 2.277], [-6.377, 0.0, 2.917], [-4.783, 2.761, 2.917], [-4.783, -2.761, 2.917], [-3.188, 0.0, 2.917], [-7.971, -2.761, 2.917], [0.0, 0.0, 2.917], [-6.376, 0.002, 4.864], [-4.783, 2.763, 4.864], [-4.783, -2.758, 4.864], [-3.187, 0.003, 4.865], [-7.97, -2.759, 4.864], [-0.001, 0.003, 4.864], [-7.971, 0.922, 5.5], [-3.189, -1.839, 5.504], [-6.377, -1.838, 5.508], [-4.782, 0.922, 5.506], [-3.188, 3.683, 5.502], [-1.595, 0.924, 5.51], [-7.97, 0.921, 7.446], [-3.186, 3.684, 7.449], [-3.189, -1.84, 7.452], [-4.779, 0.927, 7.454], [-6.377, -1.832, 7.457], [-1.598, 0.926, 7.46], [-3.188, 5.524, 8.092], [-4.787, -2.765, 8.096], [-4.779, 2.769, 8.103], [-6.374, 0.013, 8.107], [-3.192, -0.004, 8.109], [-7.971, -2.753, 8.114], [-9.561, -0.005, 10.028], [-4.797, -2.78, 10.036], [-4.776, 2.78, 10.047], [-6.365, 0.037, 10.053], [-3.204, -0.018, 10.057], [-7.965, -2.731, 10.063], [-1.595, 0.922, 10.652], [-6.353, -1.806, 10.682], [-3.21, -1.873, 10.695], [-7.988, 0.903, 10.705], [-4.76, 0.953, 10.705], [-3.188, 3.697, 10.715], [-1.613, 0.904, 12.562], [-6.185, -1.606, 12.615], [-3.364, -2.107, 12.639], [-4.639, 1.109, 12.657], [-8.06, 0.754, 12.665], [-3.189, 3.726, 12.677], [-2.837, 1.855, 14.313], [-0.322, 0.135, 14.335], [-4.132, -0.575, 14.346], [-7.76, -1.35, 14.346], [-6.346, 1.027, 14.364], [-5.377, -3.021, 14.348], [-4.96, 3.379, 14.386], [-4.554, 1.375, 16.067], [-2.252, -0.152, 15.981], [-3.162, 3.756, 16.07], [-5.922, -1.01, 16.035], [-3.615, -2.515, 16.056], [-7.281, -3.363, 15.962], [-8.154, 0.611, 16.068], [-4.523, 1.367, 18.536], [-2.24, -0.202, 18.491], [-3.154, 3.74, 18.537], [-5.89, -1.0, 18.52], [-3.606, -2.563, 18.533], [-7.253, -3.362, 18.481], [-8.163, 0.592, 18.538], [-4.063, -0.593, 20.207], [-4.978, 3.354, 20.215], [-2.694, 1.772, 20.201], [-5.439, -2.959, 20.208], [-6.346, 0.986, 20.216], [-0.429, 0.198, 20.208], [-7.711, -1.383, 20.208], [-4.521, 1.383, 21.896], [-2.248, -0.197, 21.911], [-3.155, 3.751, 21.902], [-5.893, -0.986, 21.898], [-3.616, -2.56, 21.914], [-7.261, -3.354, 21.903], [-8.172, 0.597, 21.91], [-4.512, 1.36, 24.383], [-2.227, -0.222, 24.42], [-3.128, 3.743, 24.393], [-5.895, -1.021, 24.391], [-3.597, -2.577, 24.422], [-7.249, -3.387, 24.405], [-8.143, 0.588, 24.411]]}, "structure_relaxed_in_r2scan": {"lattice_angstrom": [[-3.188, 5.523, 0.0], [-6.377, -5.523, 0.0], [-2.818, -1.462, 41.176]], "species": ["Cu", "Cu", "Cu", "Cu", "Cu", "Cu", "Cu", "Ga", "Ga", "Ga", "Ga", "Ga", "Ga", "Ga", "Ga", "Ga", "Ga", "Ga", "Ga", "Ga", "N", "N", "N", "N", "N", "N", "Ga", "Ga", "Ga", "Ga", "Ga", "Ga", "N", "N", "N", "N", "N", "N", "Ga", "Ga", "Ga", "Ga", "Ga", "Ga", "N", "N", "N", "N", "N", "N", "Ga", "Ga", "Ga", "Ga", "Ga", "Ga", "N", "N", "N", "N", "N", "N", "Ga", "Ga", "Ga", "Ga", "Ga", "Ga", "N", "N", "N", "N", "N", "N", "Ga", "Ga", "Ga", "Ga", "Ga", "Ga", "N", "N", "N", "N", "N", "N", "Ga", "Ga", "Ga", "Ga", "Ga", "Ga", "N", "N", "N", "N", "N", "N", "Ga", "Ga", "Ga", "Ga", "Ga", "Ga", "N", "N", "N", "N", "N", "N", "Ga", "Ga", "Ga", "Ga", "Ga", "Ga", "N", "N", "N", "N", "N", "N", "Ga", "Ga", "Ga", "Ga", "Ga", "Ga", "Cu", "Cu", "Cu", "Cu", "Cu", "Cu", "Cu", "Ga", "Ga", "Ga", "Ga", "Ga", "Ga", "Ga", "Ga", "Ga", "Ga", "Ga", "Ga", "Ga", "Ga", "Cu", "Cu", "Cu", "Cu", "Cu", "Cu", "Cu", "Ga", "Ga", "Ga", "Ga", "Ga", "Ga", "Ga", "Ga", "Ga", "Ga", "Ga", "Ga", "Ga", "Ga"], "cartesian_positions_angstrom": [[-1.291, 0.887, -15.008], [-6.268, -2.239, -15.016], [-8.487, -0.736, -15.014], [-2.66, -1.512, -14.998], [-4.887, 0.104, -15.012], [-3.502, 2.429, -15.013], [-7.141, 1.635, -15.001], [-5.833, -4.315, -13.229], [-3.967, 4.476, -13.23], [-1.689, 2.832, -13.24], [-3.107, 0.397, -13.221], [-6.665, -0.249, -13.218], [-4.491, -2.006, -13.2], [-5.3, 2.162, -13.199], [-0.033, 0.02, -10.733], [-4.797, -2.718, -10.716], [-4.827, 2.754, -10.723], [-3.2, 0.03, -10.715], [-6.41, -0.004, -10.725], [-1.612, 2.772, -10.728], [-7.993, 0.947, -10.063], [-3.218, 3.688, -10.067], [-3.197, -1.81, -10.039], [-4.813, 0.914, -10.042], [-6.401, -1.837, -10.038], [-1.606, 0.94, -10.041], [-7.981, 0.934, -8.104], [-3.201, 3.688, -8.107], [-6.388, -1.834, -8.093], [-1.601, 0.932, -8.094], [-3.194, -1.825, -8.092], [-4.796, 0.923, -8.094], [-4.791, 2.767, -7.458], [-3.196, 0.013, -7.452], [-4.789, -2.75, -7.457], [-9.572, 0.007, -7.462], [-1.607, 2.771, -7.456], [-6.391, 0.008, -7.456], [-6.385, 0.004, -5.507], [-4.788, 2.764, -5.508], [-4.788, -2.758, -5.507], [-3.194, 0.005, -5.504], [-7.978, -2.757, -5.507], [-0.005, 0.003, -5.51], [-7.977, 0.924, -4.866], [-3.193, -1.838, -4.867], [-6.382, -1.838, -4.867], [-4.789, 0.924, -4.866], [-3.194, 3.686, -4.866], [-1.598, 0.924, -4.867], [-7.971, 0.92, -2.917], [-3.188, -1.841, -2.917], [-6.377, -1.841, -2.917], [-4.783, 0.92, -2.917], [-3.188, 3.682, -2.917], [-1.594, 0.92, -2.917], [-6.377, 0.0, -2.277], [-4.783, 2.761, -2.277], [-4.783, -2.761, -2.277], [-3.188, 0.0, -2.277], [-7.971, -2.761, -2.277], [0.0, 0.0, -2.277], [-6.377, 0.0, -0.32], [-4.783, 2.761, -0.32], [-4.783, -2.761, -0.32], [-3.188, 0.0, -0.32], [-7.971, -2.761, -0.32], [0.0, 0.0, -0.32], [-7.971, 0.92, 0.32], [-3.188, -1.841, 0.32], [-6.377, -1.841, 0.32], [-4.783, 0.92, 0.32], [-3.188, 3.682, 0.32], [-1.594, 0.92, 0.32], [-7.971, 0.92, 2.277], [-3.188, -1.841, 2.277], [-6.377, -1.841, 2.277], [-4.783, 0.92, 2.277], [-3.188, 3.682, 2.277], [-1.594, 0.92, 2.277], [-6.377, 0.0, 2.917], [-4.783, 2.761, 2.917], [-4.783, -2.761, 2.917], [-3.188, 0.0, 2.917], [-7.971, -2.761, 2.917], [0.0, 0.0, 2.917], [-6.376, -0.0, 4.861], [-4.783, 2.761, 4.861], [-4.784, -2.76, 4.862], [-3.188, 0.0, 4.863], [-7.97, -2.762, 4.862], [-0.003, 0.0, 4.863], [-7.971, 0.92, 5.502], [-3.189, -1.841, 5.508], [-6.378, -1.839, 5.512], [-4.782, 0.921, 5.509], [-3.188, 3.68, 5.506], [-1.596, 0.922, 5.516], [-7.969, 0.92, 7.442], [-3.183, 3.681, 7.448], [-3.188, -1.843, 7.451], [-4.778, 0.925, 7.453], [-6.377, -1.834, 7.458], [-1.596, 0.925, 7.464], [-3.186, 5.52, 8.085], [-4.786, -2.768, 8.089], [-4.777, 2.768, 8.096], [-6.372, 0.012, 8.1], [-3.191, -0.007, 8.104], [-7.967, -2.754, 8.118], [-9.566, -0.011, 10.022], [-4.803, -2.781, 10.031], [-4.778, 2.778, 10.042], [-6.37, 0.035, 10.046], [-3.21, -0.021, 10.051], [-7.967, -2.734, 10.073], [-1.599, 0.915, 10.643], [-6.353, -1.803, 10.682], [-3.212, -1.879, 10.684], [-7.993, 0.9, 10.694], [-4.764, 0.953, 10.694], [-3.192, 3.694, 10.714], [-1.63, 0.861, 12.555], [-6.151, -1.564, 12.618], [-3.381, -2.122, 12.631], [-4.632, 1.106, 12.653], [-8.076, 0.77, 12.658], [-3.182, 3.728, 12.683], [-2.814, 1.842, 14.302], [-0.315, 0.14, 14.321], [-4.106, -0.579, 14.326], [-7.748, -1.376, 14.324], [-6.342, 0.992, 14.333], [-5.355, -3.02, 14.326], [-4.961, 3.358, 14.35], [-4.541, 1.373, 16.04], [-2.252, -0.157, 15.972], [-3.158, 3.753, 16.042], [-5.887, -1.035, 16.016], [-3.606, -2.535, 16.043], [-7.252, -3.377, 15.945], [-8.14, 0.579, 16.046], [-4.519, 1.367, 18.534], [-2.227, -0.207, 18.499], [-3.155, 3.741, 18.541], [-5.887, -0.997, 18.519], [-3.599, -2.557, 18.539], [-7.248, -3.362, 18.486], [-8.167, 0.602, 18.545], [-4.061, -0.6, 20.229], [-4.968, 3.363, 20.234], [-2.686, 1.756, 20.221], [-5.439, -2.956, 20.231], [-6.335, 0.988, 20.23], [-0.424, 0.206, 20.233], [-7.699, -1.391, 20.221], [-4.513, 1.378, 21.944], [-2.245, -0.208, 21.953], [-3.135, 3.756, 21.939], [-5.892, -1.002, 21.945], [-3.597, -2.554, 21.951], [-7.265, -3.367, 21.945], [-8.144, 0.61, 21.941], [-4.514, 1.373, 24.468], [-2.246, -0.21, 24.488], [-3.144, 3.774, 24.462], [-5.889, -1.023, 24.471], [-3.61, -2.561, 24.496], [-7.262, -3.384, 24.469], [-8.156, 0.615, 24.472]]}}, {"contact_face": "(001)", "contact_strains_percent": [-1.9, -5.6], "area_angstrom2": 44.0, "formula": "Cu12Ga68N45", "electron_barrier_eV": 0.05, "hole_barrier_eV": 3.1, "interface_energy_J_per_m2": 0.81, "rough_electron_barrier_at_the_opposite_face_eV": 1.25, "k_mesh": [6, 4, 1], "largest_force_eV_per_angstrom": 0.115, "relaxation_settled": true, "thickest_mixed_layer_angstrom": 0.0, "contact_atoms": 40, "contact_atoms_over_3.6_angstrom_from_the_semiconductors": 25, "structure_from_the_learned_potential": {"lattice_angstrom": [[4.783, 2.761, 0.0], [-6.377, 5.523, 0.0], [-2.794, 2.663, 35.199]], "species": ["Ga", "Ga", "Ga", "Ga", "Ga", "Ga", "Ga", "Ga", "Ga", "Ga", "Ga", "N", "N", "N", "N", "N", "Ga", "Ga", "Ga", "Ga", "Ga", "N", "N", "N", "N", "N", "Ga", "Ga", "Ga", "Ga", "Ga", "N", "N", "N", "N", "N", "Ga", "Ga", "Ga", "Ga", "Ga", "N", "N", "N", "N", "N", "Ga", "Ga", "Ga", "Ga", "Ga", "N", "N", "N", "N", "N", "Ga", "Ga", "Ga", "Ga", "Ga", "N", "N", "N", "N", "N", "Ga", "Ga", "Ga", "Ga", "Ga", "N", "N", "N", "N", "N", "Ga", "Ga", "Ga", "Ga", "Ga", "N", "N", "N", "N", "N", "Ga", "Ga", "Ga", "Ga", "Ga", "N", "N", "N", "N", "N", "Ga", "Ga", "Ga", "Ga", "Ga", "Cu", "Cu", "Cu", "Cu", "Cu", "Cu", "Ga", "Ga", "Ga", "Ga", "Ga", "Ga", "Ga", "Ga", "Ga", "Ga", "Ga", "Ga", "Cu", "Cu", "Cu", "Cu", "Cu", "Cu"], "cartesian_positions_angstrom": [[1.631, 3.042, -13.212], [0.285, 5.374, -13.214], [-3.384, 6.238, -13.198], [-1.046, 7.714, -13.202], [-2.055, 3.955, -13.22], [-0.763, 1.717, -13.22], [-1.575, 2.767, -10.734], [-6.352, 5.513, -10.715], [-3.181, 5.541, -10.714], [0.015, 5.516, -10.704], [1.6, 2.768, -10.701], [-3.178, 3.691, -10.062], [3.206, 3.679, -10.062], [-1.581, 6.431, -10.048], [1.595, 0.928, -10.048], [0.002, 3.677, -10.049], [-3.186, 3.68, -8.094], [3.191, 3.678, -8.094], [1.592, 0.919, -8.086], [-1.593, 6.436, -8.086], [-0.002, 3.676, -8.087], [-3.19, 5.519, -7.466], [4.782, 2.756, -7.465], [-1.596, 2.756, -7.466], [0.003, 5.518, -7.466], [1.595, 2.76, -7.465], [-3.188, 5.521, -5.503], [-1.594, 2.76, -5.503], [0.001, 5.522, -5.503], [0.001, -0.002, -5.503], [1.596, 2.761, -5.503], [-4.782, 6.441, -4.875], [-3.188, 3.68, -4.874], [-1.594, 6.441, -4.875], [3.189, 3.681, -4.875], [0.0, 3.68, -4.876], [-4.783, 6.443, -2.917], [-3.188, 3.682, -2.917], [-1.594, 6.443, -2.917], [3.188, 3.682, -2.917], [0.0, 3.682, -2.917], [-3.188, 5.522, -2.277], [-1.594, 2.761, -2.277], [0.0, 5.522, -2.277], [0.0, 0.0, -2.277], [1.594, 2.761, -2.277], [-3.188, 5.522, -0.32], [-1.594, 2.761, -0.32], [0.0, 5.522, -0.32], [0.0, 0.0, -0.32], [1.594, 2.761, -0.32], [-4.783, 6.443, 0.32], [-3.188, 3.682, 0.32], [-1.594, 6.443, 0.32], [3.188, 3.682, 0.32], [0.0, 3.682, 0.32], [-4.783, 6.443, 2.277], [-3.188, 3.682, 2.277], [-1.594, 6.443, 2.277], [3.188, 3.682, 2.277], [0.0, 3.682, 2.277], [-3.188, 5.522, 2.917], [-1.594, 2.761, 2.917], [0.0, 5.522, 2.917], [0.0, 0.0, 2.917], [1.594, 2.761, 2.917], [-3.187, 5.525, 4.86], [-1.594, 2.763, 4.86], [0.001, 5.526, 4.86], [-0.0, 0.003, 4.86], [1.596, 2.765, 4.862], [-4.783, 6.444, 5.509], [-3.188, 3.684, 5.513], [-1.594, 6.445, 5.514], [3.19, 3.685, 5.519], [-0.001, 3.684, 5.509], [-4.785, 6.443, 7.443], [-0.003, 3.684, 7.443], [-3.188, 3.688, 7.449], [-1.592, 6.445, 7.451], [3.192, 3.688, 7.459], [1.591, 2.762, 8.093], [-3.191, 5.531, 8.105], [0.004, 5.52, 8.106], [-1.598, 2.772, 8.119], [-6.373, 5.52, 8.121], [1.584, 2.758, 10.016], [-3.194, 5.546, 10.036], [0.018, 5.512, 10.038], [-1.604, 2.796, 10.056], [-1.576, 8.269, 10.059], [3.182, 3.688, 10.653], [-1.577, 6.412, 10.705], [-3.21, 3.72, 10.714], [0.013, 3.671, 10.715], [1.59, 0.94, 10.716], [3.166, 3.712, 12.547], [-1.458, 6.163, 12.634], [-3.37, 3.954, 12.648], [0.072, 3.568, 12.664], [1.542, 1.024, 12.664], [-5.362, 4.822, 14.338], [-0.29, 1.637, 14.329], [-1.676, 3.924, 14.346], [1.932, 2.916, 14.343], [0.664, 5.239, 14.368], [-3.086, 6.167, 14.364], [-2.218, 2.033, 16.006], [-3.541, 4.32, 16.071], [1.49, 1.109, 16.086], [0.147, 3.439, 16.08], [-1.182, 5.76, 16.053], [3.876, 2.523, 15.988], [-2.237, 2.046, 18.527], [-3.563, 4.334, 18.568], [1.487, 1.111, 18.575], [0.169, 3.403, 18.563], [-1.163, 5.708, 18.537], [3.874, 2.506, 18.505], [-1.682, 3.878, 20.245], [-3.002, 6.197, 20.219], [2.033, 2.976, 20.246], [0.676, 5.253, 20.257], [-5.454, 4.783, 20.239], [-0.389, 1.566, 20.255]]}, "structure_relaxed_in_r2scan": {"lattice_angstrom": [[4.783, 2.761, 0.0], [-6.377, 5.523, 0.0], [-2.701, 2.615, 35.207]], "species": ["Ga", "Ga", "Ga", "Ga", "Ga", "Ga", "Ga", "Ga", "Ga", "Ga", "Ga", "N", "N", "N", "N", "N", "Ga", "Ga", "Ga", "Ga", "Ga", "N", "N", "N", "N", "N", "Ga", "Ga", "Ga", "Ga", "Ga", "N", "N", "N", "N", "N", "Ga", "Ga", "Ga", "Ga", "Ga", "N", "N", "N", "N", "N", "Ga", "Ga", "Ga", "Ga", "Ga", "N", "N", "N", "N", "N", "Ga", "Ga", "Ga", "Ga", "Ga", "N", "N", "N", "N", "N", "Ga", "Ga", "Ga", "Ga", "Ga", "N", "N", "N", "N", "N", "Ga", "Ga", "Ga", "Ga", "Ga", "N", "N", "N", "N", "N", "Ga", "Ga", "Ga", "Ga", "Ga", "N", "N", "N", "N", "N", "Ga", "Ga", "Ga", "Ga", "Ga", "Cu", "Cu", "Cu", "Cu", "Cu", "Cu", "Ga", "Ga", "Ga", "Ga", "Ga", "Ga", "Ga", "Ga", "Ga", "Ga", "Ga", "Ga", "Cu", "Cu", "Cu", "Cu", "Cu", "Cu"], "cartesian_positions_angstrom": [[1.564, 3.037, -13.228], [0.19, 5.412, -13.229], [-3.454, 6.227, -13.211], [-1.162, 7.768, -13.202], [-2.154, 3.984, -13.25], [-0.874, 1.767, -13.22], [-1.557, 2.755, -10.734], [-6.336, 5.495, -10.72], [-3.17, 5.541, -10.722], [0.024, 5.507, -10.729], [1.608, 2.765, -10.724], [-3.165, 3.683, -10.069], [3.218, 3.667, -10.062], [-1.568, 6.421, -10.038], [1.607, 0.928, -10.042], [0.016, 3.676, -10.041], [-3.178, 3.679, -8.109], [3.201, 3.674, -8.104], [1.601, 0.92, -8.095], [-1.582, 6.432, -8.094], [0.009, 3.677, -8.096], [-3.181, 5.517, -7.459], [4.792, 2.754, -7.458], [-1.587, 2.754, -7.463], [0.014, 5.518, -7.457], [1.605, 2.76, -7.457], [-3.184, 5.519, -5.509], [-1.59, 2.758, -5.511], [0.007, 5.52, -5.508], [0.004, -0.003, -5.508], [1.6, 2.76, -5.508], [-4.778, 6.441, -4.867], [-3.183, 3.679, -4.866], [-1.59, 6.44, -4.867], [3.193, 3.68, -4.866], [0.004, 3.679, -4.867], [-4.783, 6.443, -2.917], [-3.188, 3.682, -2.917], [-1.594, 6.443, -2.917], [3.188, 3.682, -2.917], [0.0, 3.682, -2.917], [-3.188, 5.522, -2.277], [-1.594, 2.761, -2.277], [0.0, 5.522, -2.277], [0.0, 0.0, -2.277], [1.594, 2.761, -2.277], [-3.188, 5.522, -0.32], [-1.594, 2.761, -0.32], [0.0, 5.522, -0.32], [0.0, 0.0, -0.32], [1.594, 2.761, -0.32], [-4.783, 6.443, 0.32], [-3.188, 3.682, 0.32], [-1.594, 6.443, 0.32], [3.188, 3.682, 0.32], [0.0, 3.682, 0.32], [-4.783, 6.443, 2.277], [-3.188, 3.682, 2.277], [-1.594, 6.443, 2.277], [3.188, 3.682, 2.277], [0.0, 3.682, 2.277], [-3.188, 5.522, 2.917], [-1.594, 2.761, 2.917], [0.0, 5.522, 2.917], [0.0, 0.0, 2.917], [1.594, 2.761, 2.917], [-3.188, 5.526, 4.863], [-1.596, 2.763, 4.862], [-0.001, 5.526, 4.862], [-0.002, 0.003, 4.862], [1.595, 2.765, 4.865], [-4.785, 6.445, 5.509], [-3.189, 3.686, 5.513], [-1.594, 6.447, 5.514], [3.19, 3.686, 5.519], [-0.002, 3.685, 5.508], [-4.788, 6.446, 7.45], [-0.005, 3.688, 7.45], [-3.19, 3.691, 7.456], [-1.593, 6.449, 7.459], [3.191, 3.691, 7.468], [1.589, 2.766, 8.087], [-3.193, 5.536, 8.102], [0.004, 5.524, 8.105], [-1.6, 2.776, 8.117], [-6.375, 5.523, 8.121], [1.582, 2.764, 10.023], [-3.194, 5.554, 10.045], [0.019, 5.518, 10.05], [-1.604, 2.803, 10.068], [-1.576, 8.276, 10.074], [3.179, 3.696, 10.645], [-1.575, 6.417, 10.703], [-3.211, 3.73, 10.708], [0.014, 3.675, 10.71], [1.589, 0.95, 10.711], [3.163, 3.716, 12.552], [-1.447, 6.154, 12.646], [-3.36, 3.976, 12.66], [0.066, 3.555, 12.678], [1.551, 1.021, 12.68], [-5.385, 4.823, 14.338], [-0.305, 1.62, 14.338], [-1.684, 3.894, 14.346], [1.937, 2.912, 14.342], [0.658, 5.239, 14.341], [-3.076, 6.161, 14.358], [-2.234, 2.023, 16.005], [-3.558, 4.31, 16.048], [1.484, 1.101, 16.073], [0.148, 3.442, 16.063], [-1.18, 5.748, 16.039], [3.869, 2.509, 16.001], [-2.237, 2.042, 18.497], [-3.563, 4.336, 18.518], [1.49, 1.103, 18.539], [0.163, 3.387, 18.53], [-1.172, 5.694, 18.515], [3.874, 2.496, 18.498], [-1.685, 3.855, 20.207], [-2.999, 6.184, 20.197], [2.037, 2.984, 20.196], [0.685, 5.248, 20.196], [-5.443, 4.765, 20.193], [-0.396, 1.549, 20.209]]}}, {"contact_face": "(100)", "contact_strains_percent": [-1.9, -2.9], "area_angstrom2": 61.6, "formula": "Cu16Ga102N63", "electron_barrier_eV": 0.93, "hole_barrier_eV": 2.22, "interface_energy_J_per_m2": 1.08, "rough_electron_barrier_at_the_opposite_face_eV": 0.91, "k_mesh": [6, 2, 1], "largest_force_eV_per_angstrom": 0.115, "relaxation_settled": true, "thickest_mixed_layer_angstrom": 0.0, "contact_atoms": 55, "contact_atoms_over_3.6_angstrom_from_the_semiconductors": 40, "structure_from_the_learned_potential": {"lattice_angstrom": [[4.783, 2.761, 0.0], [-7.971, 8.284, 0.0], [-3.729, 4.268, 37.588]], "species": ["Ga", "Ga", "Ga", "Ga", "Ga", "Ga", "Ga", "Ga", "Cu", "Cu", "Cu", "Cu", "Ga", "Ga", "Ga", "Ga", "Ga", "Ga", "Ga", "Ga", "Ga", "Ga", "Ga", "Ga", "Ga", "Ga", "Ga", "N", "N", "N", "N", "N", "N", "N", "Ga", "Ga", "Ga", "Ga", "Ga", "Ga", "Ga", "N", "N", "N", "N", "N", "N", "N", "Ga", "Ga", "Ga", "Ga", "Ga", "Ga", "Ga", "N", "N", "N", "N", "N", "N", "N", "Ga", "Ga", "Ga", "Ga", "Ga", "Ga", "Ga", "N", "N", "N", "N", "N", "N", "N", "Ga", "Ga", "Ga", "Ga", "Ga", "Ga", "Ga", "N", "N", "N", "N", "N", "N", "N", "Ga", "Ga", "Ga", "Ga", "Ga", "Ga", "Ga", "N", "N", "N", "N", "N", "N", "N", "Ga", "Ga", "Ga", "Ga", "Ga", "Ga", "Ga", "N", "N", "N", "N", "N", "N", "N", "Ga", "Ga", "Ga", "Ga", "Ga", "Ga", "Ga", "N", "N", "N", "N", "N", "N", "N", "Ga", "Ga", "Ga", "Ga", "Ga", "Ga", "Ga", "N", "N", "N", "N", "N", "N", "N", "Ga", "Ga", "Ga", "Ga", "Ga", "Ga", "Ga", "Cu", "Cu", "Cu", "Cu", "Ga", "Ga", "Ga", "Ga", "Ga", "Ga", "Ga", "Ga", "Cu", "Cu", "Cu", "Cu", "Ga", "Ga", "Ga", "Ga", "Ga", "Ga", "Ga", "Ga", "Cu", "Cu", "Cu", "Cu"], "cartesian_positions_angstrom": [[-1.641, 3.196, -16.177], [-2.057, 9.431, -16.18], [1.932, 2.526, -16.154], [-0.848, 7.337, -16.158], [-4.439, 8.039, -16.156], [-3.24, 5.961, -16.155], [0.726, 4.61, -16.14], [-0.443, 1.108, -16.139], [-3.622, 3.91, -14.792], [-6.411, 8.73, -14.793], [-4.051, 10.088, -14.772], [-1.274, 5.271, -14.772], [1.973, 2.457, -13.263], [-1.675, 3.263, -13.262], [-3.189, 5.876, -13.241], [-4.489, 8.131, -13.246], [-2.118, 9.59, -13.164], [-0.737, 7.189, -13.165], [0.647, 4.8, -13.172], [-0.314, 0.934, -13.163], [0.015, 5.53, -10.739], [0.018, 0.001, -10.738], [-3.181, 5.513, -10.726], [-4.783, 8.286, -10.728], [1.612, 2.745, -10.694], [-1.595, 2.778, -10.693], [-1.582, 8.285, -10.677], [0.014, 3.673, -10.066], [3.192, 3.691, -10.066], [-4.778, 6.442, -10.063], [-1.588, 6.438, -10.054], [-3.185, 9.204, -10.056], [-6.367, 9.194, -10.042], [-3.188, 3.688, -10.042], [-6.376, 9.197, -8.085], [3.189, 3.681, -8.092], [0.003, 3.677, -8.092], [-3.192, 3.68, -8.085], [-4.781, 6.44, -8.091], [-1.594, 6.436, -8.086], [-3.19, 9.202, -8.087], [-1.594, 8.28, -7.469], [1.596, 2.757, -7.468], [-1.594, 2.759, -7.468], [-0.003, -0.004, -7.467], [-0.001, 5.516, -7.466], [-4.781, 8.278, -7.464], [-3.19, 5.521, -7.463], [-4.782, 8.282, -5.502], [-3.188, 5.522, -5.501], [-1.593, 8.283, -5.504], [-1.593, 2.761, -5.504], [0.001, 5.52, -5.502], [-0.0, -0.001, -5.503], [1.596, 2.76, -5.504], [-6.377, 9.203, -4.876], [-4.783, 6.441, -4.875], [-3.188, 9.203, -4.876], [-3.188, 3.68, -4.876], [-1.594, 6.442, -4.876], [3.188, 3.681, -4.876], [0.0, 3.68, -4.876], [-6.377, 9.204, -2.917], [-4.783, 6.443, -2.917], [-3.188, 9.204, -2.917], [-3.188, 3.682, -2.917], [-1.594, 6.443, -2.917], [3.188, 3.682, -2.917], [0.0, 3.682, -2.917], [-4.783, 8.284, -2.277], [-3.188, 5.522, -2.277], [-1.594, 8.284, -2.277], [-1.594, 2.761, -2.277], [0.0, 5.522, -2.277], [0.0, 0.0, -2.277], [1.594, 2.761, -2.277], [-4.783, 8.284, -0.32], [-3.188, 5.522, -0.32], [-1.594, 8.284, -0.32], [-1.594, 2.761, -0.32], [0.0, 5.522, -0.32], [0.0, 0.0, -0.32], [1.594, 2.761, -0.32], [-6.377, 9.204, 0.32], [-4.783, 6.443, 0.32], [-3.188, 9.204, 0.32], [-3.188, 3.682, 0.32], [-1.594, 6.443, 0.32], [3.188, 3.682, 0.32], [0.0, 3.682, 0.32], [-6.377, 9.204, 2.277], [-4.783, 6.443, 2.277], [-3.188, 9.204, 2.277], [-3.188, 3.682, 2.277], [-1.594, 6.443, 2.277], [3.188, 3.682, 2.277], [0.0, 3.682, 2.277], [-4.783, 8.284, 2.917], [-3.188, 5.522, 2.917], [-1.594, 8.284, 2.917], [-1.594, 2.761, 2.917], [0.0, 5.522, 2.917], [0.0, 0.0, 2.917], [1.594, 2.761, 2.917], [-4.781, 8.284, 4.865], [-3.189, 5.527, 4.865], [-1.592, 8.287, 4.869], [-1.595, 2.766, 4.862], [-0.0, 5.53, 4.863], [0.004, -0.0, 4.863], [1.596, 2.762, 4.862], [-6.375, 9.204, 5.512], [-4.782, 6.446, 5.522], [-3.19, 9.204, 5.515], [-3.189, 3.687, 5.511], [-1.597, 6.446, 5.514], [3.192, 3.683, 5.499], [0.001, 3.687, 5.499], [0.0, 3.696, 7.438], [3.198, 3.68, 7.438], [-3.191, 3.69, 7.456], [-6.374, 9.203, 7.458], [-1.601, 6.446, 7.46], [-3.193, 9.202, 7.461], [-4.779, 6.449, 7.472], [-1.588, 2.76, 8.072], [1.593, 2.772, 8.073], [-0.004, 5.534, 8.098], [-1.595, 8.287, 8.104], [-3.184, 11.041, 8.099], [-3.189, 5.523, 8.131], [-4.786, 8.288, 8.134], [-1.564, 2.744, 10.003], [1.589, 2.805, 10.004], [-1.589, 8.292, 10.042], [-0.015, 5.544, 10.045], [-3.183, 11.03, 10.046], [-3.184, 5.513, 10.089], [-4.793, 8.298, 10.094], [-0.018, 3.719, 10.663], [3.206, 3.658, 10.664], [1.568, 0.968, 10.68], [-3.165, 3.643, 10.678], [-1.596, 6.457, 10.711], [-3.182, 9.204, 10.712], [-4.786, 6.443, 10.728], [1.305, 1.381, 12.563], [-2.941, 3.212, 12.562], [-0.024, 3.685, 12.658], [3.175, 3.676, 12.658], [-1.754, 6.714, 12.661], [-3.039, 8.949, 12.662], [-4.784, 6.414, 12.732], [-2.079, 4.751, 14.164], [-4.907, 9.666, 14.167], [0.105, 6.028, 14.181], [-7.508, 8.151, 14.182], [-5.405, 7.524, 15.431], [-4.16, 5.369, 15.504], [2.138, 5.5, 15.619], [1.038, 1.883, 15.625], [-3.002, 8.873, 15.647], [-0.18, 3.987, 15.661], [-1.794, 6.782, 15.657], [3.352, 3.394, 15.684], [-4.977, 9.538, 17.062], [0.184, 6.109, 17.075], [-7.364, 8.158, 17.06], [-2.195, 4.736, 17.078], [-5.39, 7.494, 18.503], [-0.207, 4.036, 18.52], [-3.007, 8.889, 18.516], [2.17, 5.442, 18.523], [-4.171, 5.382, 18.522], [1.019, 1.916, 18.519], [-1.786, 6.775, 18.534], [3.4, 3.316, 18.539], [-4.983, 9.542, 19.996], [0.187, 6.093, 19.996], [-7.366, 8.165, 19.999], [-2.184, 4.726, 19.997]]}, "structure_relaxed_in_r2scan": {"lattice_angstrom": [[4.783, 2.761, 0.0], [-7.971, 8.284, 0.0], [-3.71, 4.282, 37.512]], "species": ["Ga", "Ga", "Ga", "Ga", "Ga", "Ga", "Ga", "Ga", "Cu", "Cu", "Cu", "Cu", "Ga", "Ga", "Ga", "Ga", "Ga", "Ga", "Ga", "Ga", "Ga", "Ga", "Ga", "Ga", "Ga", "Ga", "Ga", "N", "N", "N", "N", "N", "N", "N", "Ga", "Ga", "Ga", "Ga", "Ga", "Ga", "Ga", "N", "N", "N", "N", "N", "N", "N", "Ga", "Ga", "Ga", "Ga", "Ga", "Ga", "Ga", "N", "N", "N", "N", "N", "N", "N", "Ga", "Ga", "Ga", "Ga", "Ga", "Ga", "Ga", "N", "N", "N", "N", "N", "N", "N", "Ga", "Ga", "Ga", "Ga", "Ga", "Ga", "Ga", "N", "N", "N", "N", "N", "N", "N", "Ga", "Ga", "Ga", "Ga", "Ga", "Ga", "Ga", "N", "N", "N", "N", "N", "N", "N", "Ga", "Ga", "Ga", "Ga", "Ga", "Ga", "Ga", "N", "N", "N", "N", "N", "N", "N", "Ga", "Ga", "Ga", "Ga", "Ga", "Ga", "Ga", "N", "N", "N", "N", "N", "N", "N", "Ga", "Ga", "Ga", "Ga", "Ga", "Ga", "Ga", "N", "N", "N", "N", "N", "N", "N", "Ga", "Ga", "Ga", "Ga", "Ga", "Ga", "Ga", "Cu", "Cu", "Cu", "Cu", "Ga", "Ga", "Ga", "Ga", "Ga", "Ga", "Ga", "Ga", "Cu", "Cu", "Cu", "Cu", "Ga", "Ga", "Ga", "Ga", "Ga", "Ga", "Ga", "Ga", "Cu", "Cu", "Cu", "Cu"], "cartesian_positions_angstrom": [[-1.661, 3.182, -16.156], [-2.085, 9.432, -16.147], [1.892, 2.536, -16.154], [-0.875, 7.327, -16.144], [-4.464, 8.024, -16.154], [-3.279, 5.951, -16.132], [0.691, 4.614, -16.126], [-0.472, 1.085, -16.127], [-3.64, 3.899, -14.782], [-6.43, 8.746, -14.795], [-4.102, 10.065, -14.78], [-1.316, 5.258, -14.77], [1.91, 2.478, -13.273], [-1.707, 3.207, -13.272], [-3.228, 5.866, -13.251], [-4.537, 8.114, -13.249], [-2.157, 9.591, -13.162], [-0.755, 7.156, -13.128], [0.594, 4.792, -13.18], [-0.347, 0.896, -13.173], [0.029, 5.528, -10.748], [0.023, 0.022, -10.749], [-3.179, 5.528, -10.736], [-4.775, 8.29, -10.74], [1.624, 2.738, -10.708], [-1.594, 2.796, -10.712], [-1.568, 8.29, -10.657], [0.027, 3.675, -10.065], [3.197, 3.704, -10.068], [-4.766, 6.452, -10.047], [-1.579, 6.438, -10.051], [-3.177, 9.214, -10.062], [-6.358, 9.194, -10.034], [-3.186, 3.701, -10.039], [-6.37, 9.2, -8.087], [3.193, 3.689, -8.102], [0.011, 3.679, -8.101], [-3.187, 3.687, -8.089], [-4.773, 6.446, -8.089], [-1.587, 6.437, -8.089], [-3.186, 9.209, -8.095], [-1.59, 8.284, -7.465], [1.603, 2.761, -7.463], [-1.588, 2.765, -7.464], [0.0, 0.002, -7.462], [0.006, 5.518, -7.46], [-4.774, 8.284, -7.456], [-3.184, 5.526, -7.454], [-4.779, 8.284, -5.501], [-3.186, 5.523, -5.5], [-1.592, 8.284, -5.506], [-1.59, 2.762, -5.506], [0.003, 5.521, -5.504], [0.001, 0.001, -5.505], [1.598, 2.762, -5.506], [-6.375, 9.204, -4.872], [-4.781, 6.443, -4.871], [-3.185, 9.205, -4.872], [-3.186, 3.681, -4.872], [-1.591, 6.444, -4.872], [3.19, 3.683, -4.872], [0.003, 3.681, -4.872], [-6.377, 9.204, -2.917], [-4.783, 6.443, -2.917], [-3.188, 9.204, -2.917], [-3.188, 3.682, -2.917], [-1.594, 6.443, -2.917], [3.188, 3.682, -2.917], [0.0, 3.682, -2.917], [-4.783, 8.284, -2.277], [-3.188, 5.522, -2.277], [-1.594, 8.284, -2.277], [-1.594, 2.761, -2.277], [0.0, 5.522, -2.277], [0.0, 0.0, -2.277], [1.594, 2.761, -2.277], [-4.783, 8.284, -0.32], [-3.188, 5.522, -0.32], [-1.594, 8.284, -0.32], [-1.594, 2.761, -0.32], [0.0, 5.522, -0.32], [0.0, 0.0, -0.32], [1.594, 2.761, -0.32], [-6.377, 9.204, 0.32], [-4.783, 6.443, 0.32], [-3.188, 9.204, 0.32], [-3.188, 3.682, 0.32], [-1.594, 6.443, 0.32], [3.188, 3.682, 0.32], [0.0, 3.682, 0.32], [-6.377, 9.204, 2.277], [-4.783, 6.443, 2.277], [-3.188, 9.204, 2.277], [-3.188, 3.682, 2.277], [-1.594, 6.443, 2.277], [3.188, 3.682, 2.277], [0.0, 3.682, 2.277], [-4.783, 8.284, 2.917], [-3.188, 5.522, 2.917], [-1.594, 8.284, 2.917], [-1.594, 2.761, 2.917], [0.0, 5.522, 2.917], [0.0, 0.0, 2.917], [1.594, 2.761, 2.917], [-4.781, 8.284, 4.87], [-3.19, 5.527, 4.87], [-1.593, 8.287, 4.874], [-1.594, 2.766, 4.868], [-0.001, 5.53, 4.868], [0.004, -0.0, 4.868], [1.596, 2.762, 4.868], [-6.374, 9.205, 5.511], [-4.781, 6.447, 5.524], [-3.189, 9.204, 5.514], [-3.188, 3.688, 5.51], [-1.597, 6.446, 5.514], [3.193, 3.683, 5.498], [0.001, 3.688, 5.499], [0.001, 3.699, 7.445], [3.2, 3.68, 7.444], [-3.189, 3.691, 7.462], [-6.372, 9.206, 7.464], [-1.599, 6.448, 7.466], [-3.192, 9.204, 7.467], [-4.777, 6.451, 7.482], [-1.587, 2.76, 8.071], [1.594, 2.775, 8.073], [-0.002, 5.537, 8.096], [-1.593, 8.29, 8.104], [-3.181, 11.043, 8.096], [-3.186, 5.524, 8.133], [-4.784, 8.292, 8.137], [-1.563, 2.747, 10.009], [1.592, 2.806, 10.012], [-1.588, 8.294, 10.048], [-0.01, 5.547, 10.053], [-3.177, 11.036, 10.053], [-3.178, 5.511, 10.101], [-4.792, 8.307, 10.107], [-0.017, 3.724, 10.658], [3.211, 3.657, 10.66], [1.57, 0.974, 10.684], [-3.16, 3.643, 10.682], [-1.591, 6.462, 10.716], [-3.175, 9.21, 10.717], [-4.783, 6.446, 10.725], [1.283, 1.419, 12.574], [-2.917, 3.184, 12.574], [-0.035, 3.693, 12.667], [3.203, 3.683, 12.667], [-1.753, 6.715, 12.67], [-3.033, 8.955, 12.671], [-4.767, 6.434, 12.726], [-2.105, 4.76, 14.178], [-4.912, 9.652, 14.174], [0.103, 6.019, 14.176], [-7.506, 8.152, 14.186], [-5.403, 7.509, 15.45], [-4.181, 5.377, 15.51], [2.133, 5.487, 15.609], [1.026, 1.903, 15.613], [-3.008, 8.871, 15.644], [-0.188, 3.989, 15.67], [-1.798, 6.789, 15.646], [3.343, 3.395, 15.686], [-4.988, 9.537, 16.996], [0.171, 6.105, 17.013], [-7.371, 8.163, 16.988], [-2.198, 4.739, 17.005], [-5.394, 7.501, 18.467], [-0.217, 4.044, 18.478], [-3.016, 8.909, 18.47], [2.164, 5.453, 18.478], [-4.177, 5.376, 18.465], [1.006, 1.908, 18.478], [-1.804, 6.776, 18.482], [3.392, 3.316, 18.489], [-4.999, 9.546, 19.968], [0.174, 6.09, 19.958], [-7.372, 8.17, 19.974], [-2.189, 4.738, 19.973]]}}], "notes_on_the_results": {"notes": ["at electron barriers under 0.29 eV the Fermi level is inside r²SCAN's own conduction band, whose electrons may hold the barrier up", "the search could add or remove atoms at the chemical potentials given, as if from a reservoir, and the interface energy includes what that gained; had the two crystals been their only source, with pure elements left over, the same cells would give 0.93 J/m², or less if those elements reacted in turn"]}, "run_times": ["structure search with the learned potential PET-MAD, 5 runs (98 to 197 atoms): 513 to 966 s each on 16 vCPUs (AMD EPYC).", "r²SCAN relaxation in our DFT code, 4 runs (125 to 197 atoms): 196 to 746 s each on 16 vCPUs (AMD EPYC).", "r²SCAN single point in our DFT code (197 atoms): 1,299 s on 16 vCPUs (AMD EPYC).", "r²SCAN single point in our DFT code, 3 runs (125 to 181 atoms): 149 to 414 s each on 16 vCPUs (AMD EPYC)."]}